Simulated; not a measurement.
{"formula": "Sr2CuTeS5", "space_group": "Cmc2_1", "property": "spontaneous polarisation and its reversal", "method": {"name": "r²SCAN, with a search for a non-polar structure from which the Berry phase could be followed, at 0 K", "program": "The DFT code, with our own scripts for that search", "known_error": "The error of these figures isn't known, since our tests against measurement counted no such run."}, "notes": ["The search went on to far references, which take a large shear, or a shift of over 1.2 Å for some atom or 0.56 Å as a root mean square.", "Of six far references that were found, DFT was given only the two that a learned potential, PET-OMat, chose after relaxing each itself. No value here is the potential's.", "References were sought only in the cell of the crystal's magnetic order. An antipolar order that needs a larger cell wasn't tried, and could lie far lower, even below the crystal.", "The values leave out spin–orbit coupling.", "The remaining notes are on the crystal's structure and ground state.", "r²SCAN can choose the wrong magnetic order, or give one to a crystal that really has none."], "caution": "The crystal's structure or ground state is in some doubt; see the notes after the results.", "structure": {"cell": {"a": 4.016, "b": 17.519, "c": 11.959}, "sites": [["Sr", "4a", 0, 0.1122, 0], ["Sr", "4a", 0, 0.1197, 0.3777], ["Cu", "4a", 0, 0.4734, 0.2407], ["Te", "4a", 0, 0.2081, 0.684], ["S", "4a", 0, 0.0317, 0.673], ["S", "4a", 0, 0.2882, 0.0321], ["S", "4a", 0, 0.2936, 0.3362], ["S", "4a", 0, 0.3482, 0.6875], ["S", "4a", 0, 0.4994, 0.9218]], "relaxed_in": "r²SCAN", "starting_structure": "a calculated one from the Alexandria database"}, "values": {"spontaneous_polarisation_μC_per_cm2": null, "switching_barrier_upper_bound_meV_per_atom": null, "polar_well_depth_upper_bound_meV_per_atom": null, "ideal_switching_field_upper_bound_MV_per_cm": null}, "ground_state": {"method": "r²SCAN", "program": "dft", "energy_above_hull_meV_per_atom": 69, "magnetic_order": "antiferromagnetic"}, "notes_on_the_results": {"notes": ["This run failed a check, so its figures are only in these notes, as calculated, and aren't given as values. In r²SCAN the crystal's own gap is only 0.09 eV, under our limit of 0.15 eV, below which a Berry phase may not be converged.", "No polarisation or barrier is given. The reference is a non-polar structure halfway to the reversed crystal, but it came out with no gap, or nearly none, which in a magnet may be a failing of the calculation. Each atom is taken straight to a nearby place of its kind in the reversed copy, so routes on which a group turns far, and most on which layers slide, aren't tried.", "Relaxed with its symmetry held, the reference has space group P2_1/m, and came out 40.3 meV per atom above the crystal.", "With its own axes and origin, it has a = 4.252 Å, b = 10.959 Å, c = 9.132 Å and beta = 103.42°, with Sr at 4f (0.3921, 0.0456, 0.7761), Cu at 2e (0.0244, 0.25, 0.0147), Te at 2e (0.8543, 0.25, 0.4324), S at 2a (0, 0, 0), S at 2e (0.5604, 0.25, 0.0839), S at 2e (0.8917, 0.25, 0.7117) and S at 4f (0.2287, 0.0886, 0.424).", "This reference did relax, but we give no depth for the polar well where a calculation on its route failed or is in doubt.", "A far one, in space group P-1, lies 88.7 meV per atom above the crystal. It gives no polarisation, since it came out with no gap, or nearly none, which in a magnet may be a failing of the calculation.", "A far one, in space group P2_1/m, lies 115 meV per atom above the crystal. It gives no polarisation, since it came out with no gap, or nearly none, which in a magnet may be a failing of the calculation.", "The remaining notes are on the crystal's structure and ground state.", "Only some starts reach its moments, and DFT often gives such a metal moments that the real one lacks, so this one's may not be real.", "The ground state's band edges weren't searched for again with spin–orbit coupling, so its gap with that may be too wide.", "In r²SCAN, a gap as narrow as this crystal's is often half the real one, or less."]}, "run_times": {"this_property": ["r²SCAN relaxation, 9 runs (36 atoms, 48 k-points): from 57 s (8 steps) to 9.8 min (spin-polarised, 25 steps) on 16 vCPUs, summing to 37 min.", "r²SCAN single point, 3 runs (36 atoms, 120 k-points): from 27 s to 1.8 min (spin-polarised) on 16 vCPUs (AMD EPYC), summing to 2.8 min.", "The learned potential PET-OMat, screening of polarisation-switching paths (36 atoms, 6 paths): 34 s on 4 vCPUs (Intel Xeon).", "Together these used 11 vCPU-hours."]}}